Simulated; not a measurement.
{"formula": "Sc2MgZn8", "space_group": "Immm", "property": "optical response and colour of a metal", "method": {"name": "r²SCAN", "program": "dft", "known_error": "In our tests on 21 metals, its reflectance near 633 nm missed the measured one by 4 percentage points in the median, but by 19 to 28 in copper, TiN and AuAl₂, and in an earlier test by 38 in VN."}, "notes": ["The spectrum is that of independent particles, without local fields or spin–orbit coupling. The free electrons' damping isn't calculated, but taken as 0.1 eV. The transitions between bands are smeared by 0.1 eV, and their lifetimes, which would smooth peaks and dips, are left out.", "A reflectance is a flat surface's at normal incidence, and the colour is that of its mirror reflection in daylight. They and ε are means over polarisations. The film is free-standing and has that mean ε, and the sunlight is AM1.5G. The sphere is far smaller than the wavelength, and a value for a range is a mean over photon energy.", "The lowest plasmon is taken as the first energy at which ε₁ rises through zero with an ε₂ under 2, or under 5 if that zero is sharp. The strongest peak of energy loss can lie far higher. Over 8 eV ε₁ often grazes zero, so the plasmon can be many eV wide, and another zero could have counted. Its energy hasn't been tested against measurement."], "values": {"unscreened_plasma_energy_of_free_electrons_eV": 4.13, "least_unscreened_plasma_energy_over_polarisations_eV": 3.31, "polarisation_of_plasmon_and_onset": "along b", "lowest_plasmon_eV": 13.12, "interband_onset_eV": null, "reflectance_percent": {"450 nm": 61, "550 nm": 61, "633 nm": 66, "650 nm": 67}, "permittivity_at_633_nm": {"ε1": -10, "ε2": 24}, "interband_ε2": {"0.5 eV": 92, "0.75 eV": 62, "1 eV": 45, "1.25 eV": 36, "1.5 eV": 37, "2 eV": 22, "3 eV": 15, "5 eV": 6.4}, "plasmonic_quality_−ε1/ε2_at_633_nm": 0.44, "colour_CIELAB": {"L*": 83, "a*": 3, "b*": 1, "C*": 4}, "sunlight_absorbed_by_an_opaque_piece_percent": 34, "daylight_through_a_10_nm_film_percent": 20, "width_of_hyperbolic_range_eV": 0.0, "absorption_of_a_small_sphere_in_water_um2_per_um3": {"400 to 700 nm": 14, "700 to 1350 nm": 3.7}, "mean_interband_ε2_from_800_to_2500_nm": 52}, "structure": {"cell": {"a": 4.631, "b": 5.581, "c": 14.113}, "sites": [["Sc", "4i", 0, 0, 0.3097], ["Mg", "2b", 0, 0.5, 0.5], ["Zn", "4f", 0.2507, 0.5, 0], ["Zn", "4j", 0.5, 0, 0.1963], ["Zn", "8l", 0, 0.2301, 0.1297]], "relaxed_in": "r²SCAN", "starting_structure": "a calculated one from the Alexandria database"}, "ground_state": {"method": "r²SCAN", "program": "dft", "energy_above_hull_meV_per_atom": 102, "magnetic_order": "none"}, "notes_on_the_results": {"notes": ["The free electrons' plasma energy is 4.13 eV (4.1 along a, 4.8 along b and 3.3 along c). The plasmon is given for light polarised along b, where the crystal conducts best. With the transitions between bands, the lowest plasmon lies at 13.12 eV, where that polarisation's ε₁ rises through zero and ε₂, with the free electrons' part, is 0.42.", "For light polarised along b, the ε₂ of the transitions between bands is already over 1 at 0.3 eV, the lowest energy that is looked at, so no onset is given. A clear window, in which it stays under 1 just above the plasmon, is looked for only where the plasmon lies under 5 eV.", "At 633 nm, depending on the polarisation, it reflects 67% along a, 71% along b and 62% along c, a contrast of 9 points.", "The absorption of a small sphere of it in water has no strong, clear peak between 0.5 and 5 eV, but rises to 76 μm² per μm³ by 5 eV. The sphere's plasmon needs ε₁ near −3.5 and a small ε₂.", "From 1.15 eV to 1.51 eV, ε₁ is negative for one polarisation and positive for another, and that is the widest of several such stretches. But to count as hyperbolic it has to be larger in size than ε₂ in both, and no such range is 0.05 eV wide. Within that stretch it comes nearest at 1.28 eV, where ε is −0.25 + 43i along a, −23 + 36i along b and 8.3 + 32i along c."]}, "run_times": {"this_property": ["r²SCAN single point with independent-particle optics (11 atoms, 320 k-points, 160-point k-mesh for the optics, 131 bands, k·p interpolation between the k-points): 1.9 min on 4 vCPUs (Intel Xeon)."]}}